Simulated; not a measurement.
{"material": "ZrSi on InP(001)", "family": "semiconductors under one contact", "design": {"semiconductor": "InP", "face": "(001)", "contact": "ZrSi"}, "name": "ZrSi on InP(001)", "semiconductor": "InP", "semiconductor_face": "(001)", "contact": "ZrSi", "contact_structure": "FeB type", "contact_space_group": "Pnma", "spin": "none, so any magnetic order is left out", "terminating_element": null, "segregated_element": null, "method": "Periodic cells of alternating semiconductor and contact, each with two interfaces and its own orientation of the contact, which takes the strain. The learned potential PET-MAD chose each cell's endings and arrangement. Our DFT code then relaxed all but the semiconductor's middle in r²SCAN (PAW, 480 eV). A barrier joins r²SCAN's Fermi level to the bulk's HSE06 band edges through the electrostatic potential in that middle, with spin–orbit coupling in the valence edge. It and the interface energy are means of the cell's two interfaces. The interface energy is against the bulk semiconductor and the strained contact, whose strain energy is the learned potential's, at the chemical potentials given, which are in the middle of any range that is left free, and against the pure element for any added atoms. That with no reservoir has each cell at the potentials that favour it least, of those that the two crystals allow. A relaxation has settled once its forces are under 0.12 eV/Å and the next step promises under 0.03 eV, or once they are under 0.35 eV/Å and two steps have gained under 0.03 eV.", "check_against_measurements": {"summary": "The calculated electron barriers were compared with 84 published values, for cleanly laid metals and a few silicides on 16 semiconductors, and their difference between two semiconductors under one contact was 0.42 eV off (root mean square), or 0.38 eV without two partly finished cases. Diamond, SiC, GaN and ZnO were then set aside, as their barriers had been 0.6 to 1.2 eV off in separate checks of changing the contact, and on the other eleven it was 0.30 eV off, against 0.58 eV for predicting none, with barriers that were 0.16 eV too low on average, and nearly 0.4 eV on ZnS, ZnTe and CdTe. The difference between two contacts on one III–V crystal was worse than predicting none, and so was that between two nitrides or other such compounds on Si or Ge. On Ge, counting a later comparison, six of the seven contacts that were calculated under 0.35 eV measure 0.49 to 0.60. The ordered alloys, InAs, GaSb, AlSb, AlP, BP, BAs, BeTe, CdSe, the polar faces of CdS, compound contacts on any of these but Si and Ge, hole barriers, interface energies and the effect of changing the face are unchecked.", "properties": {"electron barrier": {"bar": "missed, with an error in a change of 0.42 eV, against a bar of 0.40 and 1.50 for predicting no change, once two partly finished cases are counted", "least_change_taken_as_resolved": "0.45 eV"}}, "failed": {"a barrier's change between two contacts on one III–V crystal": "an error in a change of 0.22 eV, against a bar of 0.40 and 0.17 for predicting no change", "a barrier's change between two nitrides or other such compounds on Si or Ge": "an error in a change of 0.36 eV, against a bar of 0.40 and 0.26 for predicting no change"}}, "notes": ["every interface is clean and at 0 K; the search lets the outer 3 to 4 Å of each crystal mix, which for a reactive metal can take up most or all of the contact, as that may be only 11 Å thick", "the search is short and can miss the lowest arrangement, and the barriers have no image lowering or band bending", "the k-mesh is shifted to leave out the zone's centre, so states at a band's very edge aren't sampled; a negative barrier means that the Fermi level lies in the band, and its size is rough", "VASP supplied the band edges' small steps from the k-mesh to the true extrema, and the spin–orbit shift"], "caution": "Some of these results are doubtful; see the notes after them.", "electron_barrier_eV": 0.35, "hole_barrier_eV": 0.99, "hse06_band_gap_eV": 1.34, "interface_energy_J_per_m2": 0.26, "interface_energy_with_no_reservoir_J_per_m2": 1.36, "values_are": "means over the cells", "cells_without_a_result": 0, "barrier_standard_error_eV": 0.17, "barrier_standard_error_is": "from the difference between a cell's two interfaces", "chemical_potentials_against_the_elements_eV": {"In": -0.38, "P": -0.38, "Zr": -0.99, "Si": -0.99}, "cells": [{"contact_face": "(100)", "contact_strains_percent": [5.3, -1.6], "area_angstrom2": 104.6, "formula": "In48P55Si30Zr43", "electron_barrier_eV": 0.21, "hole_barrier_eV": 1.12, "interface_energy_J_per_m2": 0.29, "rough_electron_barriers_at_the_semiconductors_upper_and_lower_faces_from_the_field_in_its_middle_eV": [0.0, 0.43], "k_mesh": [4, 2, 1], "largest_force_eV_per_angstrom": 0.054, "relaxation_settled": true, "thickest_mixed_layer_angstrom": 1.6, "contact_atoms": 73, "contact_atoms_over_3.6_angstrom_from_the_semiconductors": 44, "structure_from_the_learned_potential": {"lattice_angstrom": [[4.174, 8.349, 0.0], [-8.349, 8.349, 0.0], [1.8, -5.666, 38.14]], "species": ["Si", "Si", "Si", "Si", "Si", "Si", "Si", "Si", "Si", "Si", "Zr", "Zr", "Zr", "Zr", "Zr", "Zr", "Zr", "Zr", "Zr", "Zr", "P", "P", "P", "P", "P", "P", "P", "Zr", "In", "In", "In", "In", "In", "In", "P", "P", "P", "P", "P", "P", "In", "In", "In", "In", "In", "In", "P", "P", "P", "P", "P", "P", "In", "In", "In", "In", "In", "In", "P", "P", "P", "P", "P", "P", "In", "In", "In", "In", "In", "In", "P", "P", "P", "P", "P", "P", "In", "In", "In", "In", "In", "In", "P", "P", "P", "P", "P", "P", "In", "In", "In", "In", "In", "In", "P", "P", "P", "P", "P", "P", "In", "In", "In", "In", "In", "In", "P", "P", "P", "P", "P", "P", "In", "In", "In", "In", "In", "In", "Zr", "Zr", "P", "P", "P", "P", "P", "P", "Zr", "Zr", "Zr", "Zr", "Zr", "Zr", "Zr", "Zr", "Zr", "Zr", "Si", "Si", "Si", "Si", "Si", "Si", "Si", "Si", "Si", "Si", "Zr", "Zr", "Zr", "Zr", "Zr", "Zr", "Zr", "Zr", "Zr", "Zr", "Si", "Si", "Si", "Si", "Si", "Si", "Si", "Si", "Si", "Si", "Zr", "Zr", "Zr", "Zr", "Zr", "Zr", "Zr", "Zr", "Zr", "Zr"], "cartesian_positions_angstrom": [[-4.256, 7.685, -15.852], [-0.952, 9.367, -15.834], [-3.519, 14.348, -15.808], [-1.764, 2.7, -15.771], [1.558, 4.35, -15.704], [0.567, 2.135, -15.272], [-5.307, 5.558, -15.25], [-4.437, 12.158, -15.245], [1.376, 8.854, -15.145], [-1.933, 7.195, -15.101], [-6.598, 8.081, -14.431], [0.053, 11.521, -14.396], [-3.23, 9.799, -14.365], [2.561, 6.37, -14.086], [-0.652, 4.735, -14.048], [-1.038, 1.379, -13.273], [-2.825, 13.147, -13.277], [-6.092, 11.181, -13.256], [-3.8, 6.501, -13.225], [-0.426, 8.449, -13.189], [-2.585, 4.085, -12.59], [-4.898, 8.887, -12.599], [-4.038, 15.87, -12.492], [-1.647, 10.8, -12.428], [0.18, 6.333, -12.025], [-4.99, 13.13, -11.982], [0.232, 2.933, -11.651], [-0.24, 12.442, -10.891], [-6.074, 6.776, -10.928], [-2.224, 6.506, -10.598], [2.142, 10.339, -10.448], [2.033, 6.128, -10.256], [-5.845, 10.589, -10.204], [-2.92, 10.502, -10.088], [-2.219, 4.238, -9.031], [-2.046, 12.716, -8.934], [-6.235, 8.379, -8.946], [2.17, 8.292, -8.882], [-2.041, 8.385, -8.868], [2.04, 4.192, -8.629], [0.066, -0.021, -7.424], [-0.138, 4.157, -7.364], [0.05, 8.347, -7.415], [-0.026, 12.515, -7.36], [-4.152, 8.288, -7.417], [-4.134, 12.576, -7.319], [-0.023, 2.056, -5.923], [-0.024, 6.265, -5.919], [0.011, 10.419, -5.917], [-4.174, 6.247, -5.897], [-4.158, 10.412, -5.938], [-4.152, 14.653, -5.876], [-6.262, 6.262, -4.428], [-6.262, 10.436, -4.428], [2.087, 6.262, -4.428], [-2.087, 2.087, -4.428], [-2.087, 6.262, -4.428], [-2.087, 10.436, -4.428], [-6.262, 8.349, -2.952], [2.087, 4.174, -2.952], [2.087, 8.349, -2.952], [-2.087, 4.174, -2.952], [-2.087, 8.349, -2.952], [-2.087, 12.524, -2.952], [0.0, 12.524, -1.476], [-4.174, 8.349, -1.476], [-4.174, 12.524, -1.476], [0.0, 0.0, -1.476], [0.0, 4.174, -1.476], [0.0, 8.349, -1.476], [-4.174, 6.262, 0.0], [-4.174, 10.436, 0.0], [-4.174, 14.611, 0.0], [0.0, 2.087, 0.0], [0.0, 6.262, 0.0], [0.0, 10.436, 0.0], [-2.087, 2.087, 1.476], [-2.087, 6.262, 1.476], [-2.087, 10.436, 1.476], [-2.087, 14.611, 1.476], [-6.262, 10.436, 1.476], [2.087, 6.262, 1.476], [-2.087, 4.174, 2.952], [-2.087, 8.349, 2.952], [-2.087, 12.524, 2.952], [-6.262, 8.349, 2.952], [2.087, 4.174, 2.952], [2.087, 8.349, 2.952], [0.0, 0.0, 4.428], [0.0, 4.174, 4.428], [0.0, 8.349, 4.428], [-4.174, 4.174, 4.428], [-4.174, 8.349, 4.428], [-4.174, 12.524, 4.428], [-0.008, 2.076, 5.966], [0.004, 6.262, 5.925], [-0.006, 10.44, 5.96], [-4.197, 6.255, 5.926], [-4.163, 10.435, 5.822], [-4.151, 14.619, 5.929], [-2.084, 14.581, 7.446], [-6.17, 10.408, 7.321], [2.099, 6.156, 7.372], [-2.105, 2.036, 7.467], [-2.096, 6.331, 7.358], [-2.168, 10.5, 7.346], [-6.088, 12.449, 8.846], [-2.144, 8.427, 8.825], [-6.174, 8.36, 8.874], [-2.254, 12.511, 8.938], [-2.136, 4.29, 8.947], [2.086, 8.136, 9.05], [0.1, 3.414, 9.956], [-0.056, 9.158, 10.113], [0.09, 0.65, 10.153], [-0.205, 11.98, 10.346], [-4.167, 8.476, 10.456], [-4.191, 12.807, 10.7], [-1.866, 5.42, 11.411], [1.804, 7.138, 11.727], [-4.353, 6.038, 11.851], [0.552, 4.802, 12.113], [-0.889, 7.622, 12.137], [-4.541, 10.24, 12.55], [-8.066, 8.315, 12.571], [-1.341, 11.895, 12.731], [-0.621, 2.646, 13.24], [-2.454, 14.362, 13.278], [-3.285, 7.942, 13.345], [-0.033, 9.679, 13.339], [-5.679, 12.586, 13.379], [-3.64, 4.527, 14.269], [-0.3, 6.144, 14.329], [-6.27, 9.407, 14.366], [-2.911, 11.063, 14.508], [2.942, 7.708, 14.523], [1.723, 10.424, 15.234], [-5.023, 7.042, 15.262], [0.853, 3.642, 15.302], [-4.137, 13.657, 15.321], [-1.652, 8.745, 15.348], [-2.636, 6.542, 15.829], [-1.784, 13.21, 15.878], [0.661, 8.243, 15.87], [-0.159, 1.499, 15.901], [-5.19, 11.489, 15.956], [-7.287, 7.396, 16.837], [-1.418, 4.1, 16.797], [-3.955, 9.055, 16.85], [1.901, 5.72, 16.827], [-0.567, 10.781, 16.837], [-3.515, 12.421, 17.905], [2.318, 9.098, 17.882], [-4.347, 5.768, 17.874], [-6.884, 10.746, 17.915], [-1.015, 7.428, 17.881], [-4.741, 14.868, 18.835], [-3.053, 3.192, 18.811], [-5.595, 8.187, 18.837], [0.273, 4.858, 18.819], [-2.246, 9.863, 18.824], [-1.243, 12.047, 19.394], [-7.922, 8.7, 19.426], [-2.068, 5.372, 19.376], [-4.603, 10.362, 19.422], [1.278, 7.047, 19.396], [-2.453, 14.496, 20.361], [-0.775, 2.796, 20.325], [-3.323, 7.794, 20.337], [-5.793, 12.824, 20.351], [0.033, 9.485, 20.323], [-2.919, 11.137, 21.391], [2.986, 7.835, 21.416], [-3.705, 4.476, 21.356], [-6.23, 9.471, 21.452], [-0.38, 6.165, 21.36]]}, "structure_relaxed_in_r2scan": {"lattice_angstrom": [[4.174, 8.349, 0.0], [-8.349, 8.349, 0.0], [1.822, -5.686, 38.071]], "species": ["Si", "Si", "Si", "Si", "Si", "Si", "Si", "Si", "Si", "Si", "Zr", "Zr", "Zr", "Zr", "Zr", "Zr", "Zr", "Zr", "Zr", "Zr", "P", "P", "P", "P", "P", "P", "P", "Zr", "In", "In", "In", "In", "In", "In", "P", "P", "P", "P", "P", "P", "In", "In", "In", "In", "In", "In", "P", "P", "P", "P", "P", "P", "In", "In", "In", "In", "In", "In", "P", "P", "P", "P", "P", "P", "In", "In", "In", "In", "In", "In", "P", "P", "P", "P", "P", "P", "In", "In", "In", "In", "In", "In", "P", "P", "P", "P", "P", "P", "In", "In", "In", "In", "In", "In", "P", "P", "P", "P", "P", "P", "In", "In", "In", "In", "In", "In", "P", "P", "P", "P", "P", "P", "In", "In", "In", "In", "In", "In", "Zr", "Zr", "P", "P", "P", "P", "P", "P", "Zr", "Zr", "Zr", "Zr", "Zr", "Zr", "Zr", "Zr", "Zr", "Zr", "Si", "Si", "Si", "Si", "Si", "Si", "Si", "Si", "Si", "Si", "Zr", "Zr", "Zr", "Zr", "Zr", "Zr", "Zr", "Zr", "Zr", "Zr", "Si", "Si", "Si", "Si", "Si", "Si", "Si", "Si", "Si", "Si", "Zr", "Zr", "Zr", "Zr", "Zr", "Zr", "Zr", "Zr", "Zr", "Zr"], "cartesian_positions_angstrom": [[-4.292, 7.715, -15.855], [-0.982, 9.397, -15.834], [-3.535, 14.381, -15.825], [-1.79, 2.717, -15.79], [1.539, 4.379, -15.722], [0.535, 2.15, -15.271], [-5.327, 5.593, -15.205], [-4.456, 12.188, -15.243], [1.349, 8.876, -15.137], [-1.963, 7.231, -15.1], [-6.626, 8.109, -14.434], [0.063, 11.528, -14.404], [-3.273, 9.808, -14.381], [2.545, 6.39, -14.118], [-0.667, 4.747, -14.09], [-1.073, 1.372, -13.263], [-2.889, 13.187, -13.273], [-6.138, 11.218, -13.253], [-3.819, 6.58, -13.181], [-0.449, 8.502, -13.163], [-2.604, 4.209, -12.607], [-4.96, 8.958, -12.572], [-4.067, 15.864, -12.482], [-1.716, 10.836, -12.461], [0.197, 6.342, -12.096], [-4.999, 13.096, -11.916], [0.184, 2.935, -11.689], [-0.241, 12.371, -10.975], [-6.042, 6.721, -10.929], [-2.248, 6.509, -10.566], [2.057, 10.318, -10.431], [1.962, 6.118, -10.242], [-5.774, 10.532, -10.245], [-2.902, 10.505, -10.056], [-2.193, 4.233, -9.021], [-2.01, 12.718, -8.942], [-6.222, 8.346, -8.946], [2.171, 8.272, -8.875], [-2.019, 8.386, -8.841], [2.019, 4.142, -8.665], [0.076, -0.03, -7.427], [-0.138, 4.142, -7.37], [0.065, 8.336, -7.393], [0.001, 12.521, -7.365], [-4.146, 8.29, -7.415], [-4.141, 12.583, -7.36], [-0.021, 2.047, -5.912], [-0.017, 6.247, -5.905], [0.013, 10.423, -5.906], [-4.171, 6.251, -5.881], [-4.161, 10.426, -5.94], [-4.154, 14.64, -5.874], [-6.262, 6.262, -4.428], [-6.262, 10.436, -4.428], [2.087, 6.262, -4.428], [-2.087, 2.087, -4.428], [-2.087, 6.262, -4.428], [-2.087, 10.436, -4.428], [-6.262, 8.349, -2.952], [2.087, 4.174, -2.952], [2.087, 8.349, -2.952], [-2.087, 4.174, -2.952], [-2.087, 8.349, -2.952], [-2.087, 12.524, -2.952], [0.0, 12.524, -1.476], [-4.174, 8.349, -1.476], [-4.174, 12.524, -1.476], [0.0, 0.0, -1.476], [0.0, 4.174, -1.476], [0.0, 8.349, -1.476], [-4.174, 6.262, 0.0], [-4.174, 10.436, 0.0], [-4.174, 14.611, 0.0], [0.0, 2.087, 0.0], [0.0, 6.262, 0.0], [0.0, 10.436, 0.0], [-2.087, 2.087, 1.476], [-2.087, 6.262, 1.476], [-2.087, 10.436, 1.476], [-2.087, 14.611, 1.476], [-6.262, 10.436, 1.476], [2.087, 6.262, 1.476], [-2.087, 4.174, 2.952], [-2.087, 8.349, 2.952], [-2.087, 12.524, 2.952], [-6.262, 8.349, 2.952], [2.087, 4.174, 2.952], [2.087, 8.349, 2.952], [0.0, 0.0, 4.428], [0.0, 4.174, 4.428], [0.0, 8.349, 4.428], [-4.174, 4.174, 4.428], [-4.174, 8.349, 4.428], [-4.174, 12.524, 4.428], [-0.011, 2.076, 5.958], [0.009, 6.263, 5.916], [0.004, 10.44, 5.959], [-4.201, 6.257, 5.917], [-4.15, 10.434, 5.823], [-4.149, 14.614, 5.923], [-2.082, 14.551, 7.458], [-6.169, 10.395, 7.316], [2.101, 6.156, 7.379], [-2.096, 2.025, 7.484], [-2.097, 6.324, 7.355], [-2.156, 10.506, 7.369], [-6.084, 12.432, 8.826], [-2.139, 8.417, 8.827], [-6.167, 8.349, 8.86], [-2.214, 12.496, 8.974], [-2.137, 4.286, 8.941], [2.096, 8.138, 9.054], [0.099, 3.424, 9.949], [-0.037, 9.129, 10.126], [0.105, 0.652, 10.163], [-0.157, 11.918, 10.417], [-4.166, 8.511, 10.444], [-4.189, 12.752, 10.702], [-1.886, 5.509, 11.35], [1.811, 7.071, 11.762], [-4.344, 6.079, 11.865], [0.487, 4.774, 12.139], [-0.896, 7.663, 12.167], [-4.527, 10.274, 12.514], [-8.061, 8.328, 12.581], [-1.383, 11.963, 12.703], [-0.67, 2.616, 13.263], [-2.433, 14.417, 13.277], [-3.31, 7.963, 13.334], [-0.046, 9.72, 13.34], [-5.701, 12.586, 13.359], [-3.653, 4.509, 14.29], [-0.323, 6.162, 14.322], [-6.248, 9.44, 14.397], [-2.898, 11.1, 14.508], [2.93, 7.734, 14.538], [1.702, 10.407, 15.245], [-5.019, 7.058, 15.257], [0.85, 3.628, 15.293], [-4.131, 13.651, 15.286], [-1.66, 8.764, 15.329], [-2.637, 6.54, 15.813], [-1.778, 13.22, 15.892], [0.65, 8.234, 15.88], [-0.16, 1.489, 15.908], [-5.178, 11.502, 15.952], [-7.288, 7.401, 16.806], [-1.425, 4.093, 16.765], [-3.956, 9.075, 16.818], [1.893, 5.723, 16.79], [-0.582, 10.798, 16.81], [-3.52, 12.431, 17.895], [2.312, 9.101, 17.888], [-4.341, 5.772, 17.874], [-6.89, 10.754, 17.9], [-1.028, 7.437, 17.885], [-4.749, 14.87, 18.783], [-3.058, 3.193, 18.771], [-5.595, 8.19, 18.783], [0.268, 4.862, 18.772], [-2.243, 9.863, 18.777], [-1.247, 12.051, 19.369], [-7.924, 8.698, 19.394], [-2.066, 5.37, 19.355], [-4.604, 10.364, 19.384], [1.27, 7.047, 19.374], [-2.457, 14.492, 20.282], [-0.775, 2.793, 20.261], [-3.32, 7.791, 20.257], [-5.793, 12.815, 20.281], [0.034, 9.475, 20.26], [-2.922, 11.125, 21.344], [2.978, 7.836, 21.376], [-3.714, 4.478, 21.312], [-6.232, 9.478, 21.396], [-0.375, 6.168, 21.328]]}}, {"contact_face": "(011)", "contact_strains_percent": [1.1, -5.8], "area_angstrom2": 87.1, "formula": "In40P46Si32Zr41", "electron_barrier_eV": 0.48, "hole_barrier_eV": 0.85, "interface_energy_J_per_m2": 0.22, "rough_electron_barriers_at_the_semiconductors_upper_and_lower_faces_from_the_field_in_its_middle_eV": [0.23, 0.73], "k_mesh": [4, 4, 1], "largest_force_eV_per_angstrom": 0.068, "relaxation_settled": true, "thickest_mixed_layer_angstrom": 1.7, "contact_atoms": 73, "contact_atoms_over_3.6_angstrom_from_the_semiconductors": 52, "structure_from_the_learned_potential": {"lattice_angstrom": [[4.174, 8.349, 0.0], [-8.349, 4.174, 0.0], [-3.875, 0.675, 39.747]], "species": ["Zr", "Zr", "Zr", "Zr", "Si", "Si", "Si", "Si", "Si", "Si", "Si", "Si", "Zr", "Zr", "Zr", "Zr", "Zr", "Zr", "Zr", "Zr", "P", "P", "P", "P", "P", "In", "Zr", "In", "In", "In", "In", "P", "P", "P", "P", "P", "In", "In", "In", "In", "In", "P", "P", "P", "P", "P", "In", "In", "In", "In", "In", "P", "P", "P", "P", "P", "In", "In", "In", "In", "In", "P", "P", "P", "P", "P", "In", "In", "In", "In", "In", "P", "P", "P", "P", "P", "In", "In", "In", "In", "In", "P", "P", "P", "P", "P", "In", "In", "In", "In", "In", "P", "P", "P", "P", "P", "In", "In", "In", "In", "In", "P", "P", "P", "P", "P", "P", "Zr", "Zr", "Zr", "Zr", "Zr", "Zr", "Zr", "Zr", "Si", "Si", "Si", "Si", "Si", "Si", "Si", "Si", "Zr", "Zr", "Zr", "Zr", "Zr", "Zr", "Zr", "Zr", "Si", "Si", "Si", "Si", "Si", "Si", "Si", "Si", "Zr", "Zr", "Zr", "Zr", "Zr", "Zr", "Zr", "Zr", "Si", "Si", "Si", "Si", "Si", "Si", "Si", "Si", "Zr", "Zr", "Zr", "Zr"], "cartesian_positions_angstrom": [[-3.949, 8.21, -16.169], [-6.737, 6.197, -16.151], [-0.494, 8.303, -16.145], [-1.858, 1.935, -16.123], [-4.221, 5.537, -15.36], [-0.257, 3.968, -15.356], [2.003, 7.588, -15.334], [-2.352, 10.279, -15.325], [-0.139, 0.488, -14.685], [-2.264, 6.763, -14.605], [2.027, 4.211, -14.607], [-4.119, 2.1, -14.521], [-5.953, 4.059, -13.743], [-4.664, 10.36, -13.742], [0.219, 6.113, -13.741], [-2.542, 4.175, -13.696], [-4.663, 6.999, -13.124], [-1.796, 8.892, -13.119], [0.28, 2.619, -13.024], [1.747, 8.915, -13.016], [-8.24, 4.206, -12.468], [-0.654, 4.589, -11.797], [-4.229, 4.991, -11.706], [-0.097, 7.685, -11.631], [-3.877, 8.91, -11.582], [-4.215, 2.447, -11.557], [-2.164, 6.322, -10.778], [2.188, 6.239, -10.665], [-6.572, 6.335, -10.442], [-1.579, 2.197, -10.312], [-2.247, 10.248, -9.942], [2.206, 8.308, -8.951], [-2.079, 4.333, -8.927], [2.078, 4.246, -8.908], [-6.37, 4.225, -8.864], [-2.072, 8.068, -8.711], [0.102, 8.328, -7.418], [-4.175, 4.164, -7.459], [-4.227, 8.317, -7.357], [-0.027, 0.01, -7.304], [-0.008, 4.247, -7.419], [-4.164, 2.082, -5.942], [-4.197, 6.218, -5.902], [-4.174, 10.414, -5.884], [-0.006, 2.144, -5.91], [0.023, 6.279, -5.88], [2.087, 6.262, -4.428], [-2.087, 2.087, -4.428], [-2.087, 6.262, -4.428], [-2.087, 10.436, -4.428], [-6.262, 6.262, -4.428], [2.087, 8.349, -2.952], [-2.087, 4.174, -2.952], [-2.087, 8.349, -2.952], [-6.262, 4.174, -2.952], [2.087, 4.174, -2.952], [-4.174, 8.349, -1.476], [0.0, 0.0, -1.476], [0.0, 4.174, -1.476], [0.0, 8.349, -1.476], [-4.174, 4.174, -1.476], [-4.174, 10.436, 0.0], [0.0, 2.087, 0.0], [0.0, 6.262, 0.0], [-4.174, 2.087, 0.0], [-4.174, 6.262, 0.0], [-2.087, 6.262, 1.476], [-2.087, 10.436, 1.476], [-6.262, 6.262, 1.476], [2.087, 6.262, 1.476], [-2.087, 2.087, 1.476], [-2.087, 8.349, 2.952], [-6.262, 4.174, 2.952], [2.087, 4.174, 2.952], [2.087, 8.349, 2.952], [-2.087, 4.174, 2.952], [0.0, 4.174, 4.428], [0.0, 8.349, 4.428], [-4.174, 4.174, 4.428], [-4.174, 8.349, 4.428], [0.0, 0.0, 4.428], [-0.022, 6.263, 5.901], [-4.18, 2.09, 5.901], [-4.162, 6.262, 5.932], [-4.189, 10.43, 5.914], [0.023, 2.085, 5.92], [-6.242, 6.269, 7.415], [2.054, 6.278, 7.362], [-2.086, 2.08, 7.353], [-2.077, 6.236, 7.417], [-2.094, 10.456, 7.367], [-2.006, 8.368, 8.849], [-2.092, 4.123, 8.872], [2.105, 8.355, 8.856], [2.032, 4.222, 8.876], [-6.3, 4.162, 8.89], [-4.149, 8.455, 10.201], [-4.192, 4.09, 10.346], [0.053, 8.362, 10.366], [-0.036, 3.972, 10.403], [-0.026, 0.084, 10.417], [-4.394, 6.332, 11.58], [-0.354, 6.056, 11.918], [-3.694, 10.404, 11.96], [-3.933, 2.172, 12.055], [-0.115, 2.381, 12.523], [-2.281, 8.644, 12.904], [-2.538, 6.152, 13.384], [0.233, 8.134, 13.432], [3.814, 8.206, 13.457], [-6.023, 6.002, 13.487], [-1.704, 10.874, 14.035], [-2.37, 2.623, 14.089], [0.374, 4.622, 14.085], [-4.53, 8.903, 14.187], [1.977, 6.666, 14.916], [-4.258, 4.546, 14.929], [0.061, 1.984, 15.09], [-2.029, 8.229, 15.109], [-1.917, 4.778, 15.673], [-0.034, 9.527, 15.722], [-4.021, 11.028, 15.723], [-6.307, 7.419, 15.728], [2.465, 8.811, 16.527], [-3.802, 6.712, 16.535], [-6.579, 4.719, 16.54], [-0.305, 6.814, 16.542], [-2.39, 9.626, 17.338], [-0.306, 3.366, 17.339], [-3.737, 3.282, 17.314], [2.508, 5.364, 17.313], [-6.142, 6.857, 18.137], [0.124, 8.951, 18.133], [-2.142, 5.324, 18.13], [-4.234, 11.584, 18.135], [-2.059, 1.853, 18.858], [-4.153, 8.12, 18.858], [-6.048, 3.416, 18.871], [0.206, 5.505, 18.867], [-1.641, 7.462, 19.687], [0.451, 1.191, 19.691], [-4.448, 5.451, 19.689], [1.81, 7.535, 19.685], [-0.245, 10.326, 20.45], [1.839, 4.069, 20.45], [-1.615, 3.983, 20.446], [-3.7, 10.254, 20.448], [-4.003, 7.592, 21.272], [-1.906, 1.312, 21.274], [-0.008, 6.02, 21.261], [-6.264, 3.932, 21.284], [0.079, 2.574, 21.998], [-2.014, 8.85, 22.004], [-3.92, 4.114, 22.001], [2.347, 6.211, 22.0], [0.492, 8.158, 22.791], [-5.758, 6.086, 22.81], [-2.322, 6.166, 22.795], [3.957, 8.244, 22.838]]}, "structure_relaxed_in_r2scan": {"lattice_angstrom": [[4.174, 8.349, 0.0], [-8.349, 4.174, 0.0], [-3.856, 0.647, 39.795]], "species": ["Zr", "Zr", "Zr", "Zr", "Si", "Si", "Si", "Si", "Si", "Si", "Si", "Si", "Zr", "Zr", "Zr", "Zr", "Zr", "Zr", "Zr", "Zr", "P", "P", "P", "P", "P", "In", "Zr", "In", "In", "In", "In", "P", "P", "P", "P", "P", "In", "In", "In", "In", "In", "P", "P", "P", "P", "P", "In", "In", "In", "In", "In", "P", "P", "P", "P", "P", "In", "In", "In", "In", "In", "P", "P", "P", "P", "P", "In", "In", "In", "In", "In", "P", "P", "P", "P", "P", "In", "In", "In", "In", "In", "P", "P", "P", "P", "P", "In", "In", "In", "In", "In", "P", "P", "P", "P", "P", "In", "In", "In", "In", "In", "P", "P", "P", "P", "P", "P", "Zr", "Zr", "Zr", "Zr", "Zr", "Zr", "Zr", "Zr", "Si", "Si", "Si", "Si", "Si", "Si", "Si", "Si", "Zr", "Zr", "Zr", "Zr", "Zr", "Zr", "Zr", "Zr", "Si", "Si", "Si", "Si", "Si", "Si", "Si", "Si", "Zr", "Zr", "Zr", "Zr", "Zr", "Zr", "Zr", "Zr", "Si", "Si", "Si", "Si", "Si", "Si", "Si", "Si", "Zr", "Zr", "Zr", "Zr"], "cartesian_positions_angstrom": [[-3.944, 8.241, -16.174], [-6.731, 6.209, -16.159], [-0.486, 8.317, -16.149], [-1.859, 1.968, -16.13], [-4.213, 5.554, -15.364], [-0.25, 3.99, -15.354], [1.998, 7.602, -15.338], [-2.356, 10.3, -15.322], [-0.133, 0.516, -14.686], [-2.266, 6.784, -14.625], [2.049, 4.236, -14.625], [-4.122, 2.125, -14.52], [-5.974, 4.101, -13.745], [-4.677, 10.393, -13.731], [0.209, 6.13, -13.74], [-2.507, 4.193, -13.692], [-4.665, 6.982, -13.138], [-1.813, 8.904, -13.124], [0.337, 2.655, -13.022], [1.759, 8.899, -13.001], [-8.23, 4.255, -12.439], [-0.631, 4.631, -11.763], [-4.178, 4.995, -11.685], [-0.124, 7.735, -11.624], [-3.882, 8.888, -11.608], [-4.234, 2.446, -11.595], [-2.153, 6.344, -10.745], [2.172, 6.204, -10.69], [-6.545, 6.309, -10.422], [-1.625, 2.198, -10.298], [-2.278, 10.243, -9.975], [2.198, 8.287, -8.974], [-2.086, 4.345, -8.908], [2.09, 4.234, -8.899], [-6.366, 4.202, -8.852], [-2.071, 8.088, -8.684], [0.12, 8.322, -7.409], [-4.175, 4.156, -7.437], [-4.228, 8.318, -7.337], [-0.045, 0.0, -7.315], [0.001, 4.234, -7.414], [-4.166, 2.075, -5.933], [-4.197, 6.215, -5.894], [-4.174, 10.421, -5.877], [-0.01, 2.131, -5.908], [0.021, 6.271, -5.881], [2.087, 6.262, -4.428], [-2.087, 2.087, -4.428], [-2.087, 6.262, -4.428], [-2.087, 10.436, -4.428], [-6.262, 6.262, -4.428], [2.087, 8.349, -2.952], [-2.087, 4.174, -2.952], [-2.087, 8.349, -2.952], [-6.262, 4.174, -2.952], [2.087, 4.174, -2.952], [-4.174, 8.349, -1.476], [0.0, 0.0, -1.476], [0.0, 4.174, -1.476], [0.0, 8.349, -1.476], [-4.174, 4.174, -1.476], [-4.174, 10.436, 0.0], [0.0, 2.087, 0.0], [0.0, 6.262, 0.0], [-4.174, 2.087, 0.0], [-4.174, 6.262, 0.0], [-2.087, 6.262, 1.476], [-2.087, 10.436, 1.476], [-6.262, 6.262, 1.476], [2.087, 6.262, 1.476], [-2.087, 2.087, 1.476], [-2.087, 8.349, 2.952], [-6.262, 4.174, 2.952], [2.087, 4.174, 2.952], [2.087, 8.349, 2.952], [-2.087, 4.174, 2.952], [0.0, 4.174, 4.428], [0.0, 8.349, 4.428], [-4.174, 4.174, 4.428], [-4.174, 8.349, 4.428], [0.0, 0.0, 4.428], [-0.03, 6.264, 5.891], [-4.196, 2.094, 5.893], [-4.181, 6.264, 5.925], [-4.199, 10.435, 5.911], [0.004, 2.088, 5.917], [-6.259, 6.265, 7.412], [2.041, 6.293, 7.357], [-2.11, 2.089, 7.352], [-2.086, 6.254, 7.398], [-2.105, 10.477, 7.367], [-2.011, 8.383, 8.833], [-2.131, 4.146, 8.857], [2.062, 8.366, 8.853], [2.009, 4.222, 8.86], [-6.349, 4.176, 8.912], [-4.165, 8.481, 10.157], [-4.225, 4.118, 10.338], [0.021, 8.419, 10.403], [-0.067, 3.952, 10.393], [-0.09, 0.077, 10.455], [-4.365, 6.396, 11.599], [-0.263, 5.991, 11.961], [-3.663, 10.299, 12.017], [-3.923, 2.261, 12.084], [-0.115, 2.402, 12.58], [-2.246, 8.662, 12.82], [-2.5, 6.152, 13.368], [0.269, 8.099, 13.398], [3.844, 8.179, 13.441], [-6.006, 5.969, 13.479], [-1.689, 10.876, 14.066], [-2.37, 2.57, 14.119], [0.387, 4.608, 14.132], [-4.52, 8.861, 14.182], [2.003, 6.65, 14.932], [-4.24, 4.54, 14.923], [0.069, 1.949, 15.081], [-2.038, 8.225, 15.085], [-1.914, 4.76, 15.67], [-0.026, 9.498, 15.723], [-4.015, 11.017, 15.726], [-6.292, 7.396, 15.736], [2.473, 8.808, 16.544], [-3.797, 6.708, 16.533], [-6.564, 4.691, 16.54], [-0.3, 6.794, 16.528], [-2.374, 9.598, 17.332], [-0.291, 3.34, 17.34], [-3.734, 3.272, 17.309], [2.507, 5.349, 17.319], [-6.134, 6.84, 18.15], [0.131, 8.935, 18.147], [-2.134, 5.309, 18.135], [-4.222, 11.561, 18.146], [-2.053, 1.845, 18.875], [-4.14, 8.11, 18.874], [-6.032, 3.4, 18.88], [0.214, 5.496, 18.875], [-1.636, 7.46, 19.702], [0.455, 1.187, 19.7], [-4.43, 5.43, 19.704], [1.833, 7.514, 19.702], [-0.225, 10.305, 20.48], [1.858, 4.054, 20.476], [-1.605, 3.985, 20.476], [-3.687, 10.254, 20.473], [-3.995, 7.582, 21.296], [-1.892, 1.298, 21.305], [0.006, 6.014, 21.287], [-6.251, 3.921, 21.306], [0.104, 2.564, 22.018], [-1.998, 8.84, 22.042], [-3.902, 4.106, 22.029], [2.366, 6.209, 22.038], [0.507, 8.158, 22.831], [-5.74, 6.08, 22.835], [-2.302, 6.154, 22.826], [3.988, 8.227, 22.88]]}}], "notes_on_the_results": {"notes": ["in cells 1 and 2 the two interfaces together are rich in the semiconductor's anions, as the search could choose among a face's endings and add atoms; a real contact with fewer to draw on could have another barrier", "at electron barriers under 0.09 eV the Fermi level is inside r²SCAN's own conduction band, whose electrons may hold the barrier up", "in all of its cells the two crystals have mixed, so the interface isn't abrupt: the barrier there is that of the mixed layer found, and not of the contact's own crystal and face, and the interface energy includes the heat of that reaction, as far as this thin cell and short search let it go", "the search could add or remove atoms at the chemical potentials given, as if from a reservoir, and the interface energy includes what that gained; had the two crystals been their only source, with pure elements left over, the same cells would give 1.36 J/m², or less if those elements reacted in turn"]}, "run_times": ["structure search with the learned potential PET-MAD, 4 runs (159 to 193 atoms): 829 to 2,085 s each on 16 vCPUs (AMD EPYC).", "r²SCAN relaxation in our DFT code, 2 runs (159 to 176 atoms): 209 to 268 s each on 16 vCPUs (AMD EPYC).", "r²SCAN single point in our DFT code (176 atoms): 1,267 s on 16 vCPUs (AMD EPYC).", "r²SCAN single point in our DFT code (159 atoms): 273 s on 16 vCPUs (Intel Xeon)."]}